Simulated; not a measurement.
{"formula": "CH4EuNaO7P2", "space_group": "P2_1/c", "property": "Bader charges", "method": {"name": "r²SCAN+rVV10, with Bader's analysis of the density", "program": "our DFT code", "known_error": "In our tests on over 100 crystals, our DFT code's and VASP's mean charges of an element differed by 0.01 e in the median, and by about 0.3 e at most, in perchlorates, where our DFT code's match a calculation with all the electrons."}, "notes": ["Sites are numbered by element in the order of the structure's list, and are given only where an element's atoms differ by 0.05 e or more.", "A Bader charge is not an oxidation state: in a salt it's usually smaller, and in an alloy it also counts how the atoms share the space.", "Our own script averages the atoms' charges, and gives any maximum of the density on a bond between two like atoms of a non-metal or metalloid to those atoms.", "The remaining notes are on the crystal's structure and ground state.", "r²SCAN puts Eu's filled 4f levels too high, which narrows the gap of a compound of divalent Eu or closes it, and its volume can be 5% too small. It also binds trivalent Eu too weakly, by about 0.6 eV for each Eu atom beyond its usual error, in our test against measurement.", "Beside the open 4f shell of trivalent Ce, Eu or Yb, the gap in r²SCAN+rVV10 usually opens at the 4f levels, and was 4 to 8 times too narrow in our tests on five oxides.", "r²SCAN+rVV10 can choose the wrong magnetic order, or give one to a crystal that really has none."], "caution": "The crystal's structure or ground state is in some doubt; see the notes after the results.", "values": {"mean_charges_e": {"Na": 0.9, "Eu": 2.23, "H": 0.35, "C": -1.37, "P": 3.68, "O": -1.5}, "charges_of_unlike_sites_e": {"H1": 0.61, "H2": 0.63, "H3": 0.07, "H4": 0.08, "O1": -1.54, "O2": -1.25, "O3": -1.56, "O4": -1.55, "O5": -1.55, "O6": -1.53, "O7": -1.55}, "mean_basin_volumes_Å3": {"Na": 8.5, "Eu": 14.7, "H": 3.4, "C": 12.2, "P": 3.3, "O": 15.6}}, "structure": {"cell": {"a": 6.665, "b": 14.862, "c": 6.661, "beta": 90.67}, "sites": [["Na", "4e", 0.1909, 0.0311, 0.1328], ["Eu", "4e", 0.3248, 0.5971, 0.1035], ["H", "4e", 0.0019, 0.1907, 0.2552], ["H", "4e", 0.1319, 0.7109, 0.433], ["H", "4e", 0.1884, 0.2069, 0.8929], ["H", "4e", 0.32, 0.2462, 0.6813], ["C", "4e", 0.2947, 0.1876, 0.7766], ["P", "4e", 0.1772, 0.1001, 0.6308], ["P", "4e", 0.4662, 0.6599, 0.6066], ["O", "4e", 0.0046, 0.6408, 0.9726], ["O", "4e", 0.0626, 0.6626, 0.36], ["O", "4e", 0.1314, 0.0209, 0.7714], ["O", "4e", 0.3265, 0.0627, 0.4746], ["O", "4e", 0.3523, 0.5987, 0.7482], ["O", "4e", 0.3605, 0.7498, 0.0701], ["O", "4e", 0.4915, 0.1126, 0.0929]], "relaxed_in": "r²SCAN+rVV10", "starting_structure": "a measured one from the Crystallography Open Database"}, "ground_state": {"method": "r²SCAN+rVV10", "program": "our DFT code", "energy_above_hull_meV_per_atom": 64, "magnetic_order": "ferromagnetic", "kind_of_order_is_decided_in_this_method": false}, "notes_on_the_results": {"notes": ["The remaining notes are on the crystal's structure and ground state.", "Its Eu has a moment of about 6 μB, which marks it as trivalent, or nearly so. The real trivalent ion has no moment in its ground state, since its orbital moment, which is left out here, cancels its spin. r²SCAN+rVV10 also puts its one empty majority-spin 4f level at or just above the Fermi level, which closes any real gap or makes it far too narrow.", "The magnetic order is undecided, since the lowest states are too close to rank with confidence.", "The gap depends on the order: in r²SCAN+rVV10 and on the same k-points, another state, with opposed spins and no net moment, has a gap that is 0.05 eV wider."]}, "run_times": {"this_property": ["Our DFT code, r²SCAN+rVV10 single point with Bader charges (64 atoms, 64 k-points, spin-polarised): 5.6 min on 16 vCPUs (AMD EPYC)."]}}